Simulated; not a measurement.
{"material": "Cu(001) on C-ended WC(0001) (tungsten carbide structure)", "family": "metal films on conducting carbides and nitrides", "design": {"metal": "Cu(001)", "substrate": "WC(0001):C"}, "interface": "Cu(001) on C-ended WC(0001) (tungsten carbide structure)", "metal_structure": "fcc", "model": "A clean film on a clean face, at 0 K. It is strained to a common cell with at least six of its atoms to a layer, and never to a smaller one or a multiple of that, even where the two lattices match, so it usually meets the face at many different sites. The work of adhesion is the work to part them, or twice the metal's surface energy if that is less. The contact angle follows from it by the Young–Dupré equation.", "method": "r²SCAN+rVV10 with PAW at 450 eV, in the DFT code. The learned potential PET-MAD searched for the face's reconstruction and the film's placing, and DFT relaxed the lowest that it found, with the ceramic's lower half held and the film's outer layers rigid. There is no dipole correction. Each material's crystal and surface energy, and an insulator's band edges, were calculated once beforehand, and aren't among this design's timed runs.", "check_against_measurements": {"summary": "The work of adhesion was compared with published wetting, mostly read at second hand (Samsonov 1980, Xiao 1996, Nicholas 1998, Frage 2002, and others). Nearly all is of liquid drops, whose works were divided by 0.78, the median ratio of the liquids' measured tensions to the calculated surface energies. Only six pairs on these crystals were scored, too few for a verdict. Changes between Ag, Cu, Co and Ni on TiN were 0.89 J/m² off, against 1.68 for predicting none. The one change of substrate was 2.7 J/m² off, against a single doubtful angle for Co on ZrN, so the least change is supported only for a change of metal. On TiN and TiC, Ag, Cu, Co and Sn came out 0.5 to 1.2 J/m² too high. Pairs that reacted in the laboratory or were disputed were left out, though some are allowed here, such as Co on TiC. The angle was not scored, and the height is unchecked. Those six are all on the rock salt structure. Two that were found later, Cu on Mo₂C and Ag on Ti₂SnC, were missed by 0.1 and 0.2 J/m². The second was calculated to wet fully, so its value is just twice silver's surface energy. The other structures are unchecked, as are films of Sb, Bi and compounds.", "properties": {"work of adhesion": {"bar": "missed, with an error in a change of 1.30 J/m² where at most 0.45 was allowed, on 4 independent changes where 8 were needed", "least_change_taken_as_resolved": "1.5 J/m²"}}}, "work_of_adhesion_J_per_m2": 4.04, "work_to_part_J_per_m2": 4.81, "work_to_part_before_sides_relax_J_per_m2": 5.5, "work_to_part_by_PET_MAD_J_per_m2": 4.79, "contact_angle_degrees": 0, "metal_surface_energy_J_per_m2": 2.02, "ceramic_surface_energy_mean_of_both_faces_J_per_m2": 5.39, "first_layer_above_highest_ceramic_atom_angstrom": 1.34, "first_layer_to_nearest_ceramic_atom": {"Cu–W": {"least_angstrom": 2.65, "mean_angstrom": 2.76}, "Cu–C": {"least_angstrom": 1.91, "mean_angstrom": 1.98}}, "in_the_top_angstrom_of_a_cell_of_the_bare_face": "1 C", "area_angstrom2": 51.2, "film_principal_strains": [0.0101, -0.0003], "angle_as_laid_between_film_shortest_in_plane_bond_and_face_shortest_repeat_degrees": 0.0, "k_mesh": [5, 3, 1], "structure_relaxed_by_PET_MAD": {"cell_angstrom": [[-0.0, 5.035, 0.0], [-10.173, -2.517, 0.0], [0.0, 0.0, 24.782]], "elements": ["W", "W", "W", "W", "W", "W", "W", "C", "C", "C", "C", "C", "C", "C", "W", "W", "W", "W", "W", "W", "W", "C", "C", "C", "C", "C", "C", "C", "W", "W", "W", "W", "W", "W", "W", "C", "C", "C", "C", "C", "C", "C", "Cu", "Cu", "Cu", "Cu", "Cu", "Cu", "Cu", "Cu", "Cu", "Cu", "Cu", "Cu", "Cu", "Cu", "Cu", "Cu", "Cu", "Cu", "Cu", "Cu", "Cu", "Cu", "Cu", "Cu", "Cu", "Cu", "Cu", "Cu", "Cu", "Cu", "Cu", "Cu"], "positions_angstrom": [[-8.72, -0.0, 5.5], [-5.814, -0.0, 5.5], [-7.267, 2.517, 5.5], [-2.907, -0.0, 5.5], [-4.36, 2.517, 5.5], [-0.0, 5.034, 5.5], [-1.454, 2.517, 5.5], [-8.72, 1.678, 6.859], [-5.814, 1.678, 6.859], [-7.267, -0.839, 6.859], [-2.907, 1.678, 6.859], [-4.36, -0.839, 6.859], [-0.0, 1.678, 6.859], [-1.454, 4.195, 6.859], [-8.72, 0.0, 8.296], [-5.813, 0.0, 8.296], [-7.267, 2.517, 8.296], [-2.907, 0.0, 8.296], [-4.36, 2.517, 8.296], [0.0, 0.0, 8.296], [-1.453, 2.517, 8.296], [-8.721, 1.68, 9.686], [-5.815, 1.683, 9.688], [-7.263, -0.834, 9.689], [-2.907, 1.678, 9.688], [-4.356, -0.837, 9.686], [0.002, 1.678, 9.688], [-1.452, 4.194, 9.686], [-8.722, -0.006, 11.167], [-5.808, 0.004, 11.183], [-7.269, 2.521, 11.184], [-2.9, -0.006, 11.197], [-4.355, 2.513, 11.168], [-0.002, 5.028, 11.197], [-1.452, 2.499, 11.168], [-8.723, 1.646, 12.402], [-5.811, 1.693, 12.462], [-7.264, -0.824, 12.465], [-2.906, 1.692, 12.509], [-4.352, -0.868, 12.405], [0.006, 1.692, 12.51], [-1.45, 4.132, 12.385], [-1.447, 2.685, 13.792], [-4.164, 2.716, 13.805], [-6.728, 2.783, 13.867], [-9.194, 2.76, 13.906], [-1.437, 5.246, 13.93], [-3.855, 5.278, 13.905], [-6.324, 0.264, 13.863], [-8.896, 0.197, 13.803], [-0.166, 1.497, 15.71], [-2.717, 1.497, 15.711], [-5.268, 1.497, 15.715], [-7.817, 1.478, 15.701], [-0.174, 3.965, 15.695], [-2.707, 3.966, 15.696], [-5.238, 3.996, 15.702], [-7.789, 4.015, 15.716], [-1.442, 2.744, 17.502], [-3.985, 2.744, 17.502], [-6.529, 2.744, 17.502], [-9.072, 2.744, 17.502], [-1.442, 5.261, 17.502], [-3.985, 5.261, 17.502], [-6.529, 0.226, 17.502], [-9.072, 0.226, 17.502], [-0.17, 1.485, 19.282], [-2.714, 1.485, 19.282], [-5.257, 1.485, 19.282], [-7.8, 1.485, 19.282], [-0.17, 4.002, 19.282], [-2.714, 4.002, 19.282], [-5.257, 4.002, 19.282], [-7.8, 4.002, 19.282]]}, "structure_relaxed_by_DFT": {"cell_angstrom": [[-0.0, 5.035, 0.0], [-10.173, -2.517, 0.0], [0.0, 0.0, 24.782]], "elements": ["W", "W", "W", "W", "W", "W", "W", "C", "C", "C", "C", "C", "C", "C", "W", "W", "W", "W", "W", "W", "W", "C", "C", "C", "C", "C", "C", "C", "W", "W", "W", "W", "W", "W", "W", "C", "C", "C", "C", "C", "C", "C", "Cu", "Cu", "Cu", "Cu", "Cu", "Cu", "Cu", "Cu", "Cu", "Cu", "Cu", "Cu", "Cu", "Cu", "Cu", "Cu", "Cu", "Cu", "Cu", "Cu", "Cu", "Cu", "Cu", "Cu", "Cu", "Cu", "Cu", "Cu", "Cu", "Cu", "Cu", "Cu"], "positions_angstrom": [[-8.72, -0.0, 5.5], [-5.814, -0.0, 5.5], [-7.267, 2.517, 5.5], [-2.907, -0.0, 5.5], [-4.36, 2.517, 5.5], [-0.0, 5.034, 5.5], [-1.454, 2.517, 5.5], [-8.72, 1.678, 6.859], [-5.814, 1.678, 6.859], [-7.267, -0.839, 6.859], [-2.907, 1.678, 6.859], [-4.36, -0.839, 6.859], [-0.0, 1.678, 6.859], [-1.454, 4.195, 6.859], [-8.72, 0.0, 8.296], [-5.813, 0.0, 8.296], [-7.267, 2.517, 8.296], [-2.907, 0.0, 8.296], [-4.36, 2.517, 8.296], [0.0, 0.0, 8.296], [-1.453, 2.517, 8.296], [-8.719, 1.679, 9.67], [-5.812, 1.679, 9.667], [-7.269, -0.838, 9.667], [-2.906, 1.674, 9.67], [-4.362, -0.838, 9.67], [-0.002, 1.674, 9.67], [-1.454, 4.195, 9.673], [-8.72, -0.022, 11.147], [-5.814, -0.008, 11.151], [-7.268, 2.51, 11.152], [-2.908, -0.008, 11.172], [-4.362, 2.496, 11.147], [-0.001, 5.026, 11.172], [-1.454, 2.482, 11.148], [-8.719, 1.619, 12.351], [-5.82, 1.659, 12.394], [-7.262, -0.856, 12.399], [-2.911, 1.67, 12.454], [-4.362, -0.894, 12.354], [0.003, 1.669, 12.455], [-1.453, 4.11, 12.334], [-1.446, 2.725, 13.783], [-4.112, 2.744, 13.79], [-6.707, 2.768, 13.795], [-9.193, 2.804, 13.803], [-1.437, 5.328, 13.804], [-3.855, 5.322, 13.802], [-6.346, 0.248, 13.793], [-8.947, 0.222, 13.787], [-0.165, 1.52, 15.624], [-2.718, 1.521, 15.624], [-5.273, 1.505, 15.617], [-7.822, 1.492, 15.603], [-0.181, 4.005, 15.592], [-2.7, 4.006, 15.594], [-5.235, 4.011, 15.605], [-7.784, 4.022, 15.618], [-1.441, 2.757, 17.387], [-3.985, 2.757, 17.387], [-6.528, 2.757, 17.387], [-9.072, 2.757, 17.387], [-1.441, 5.274, 17.387], [-3.985, 5.274, 17.387], [-6.528, 0.24, 17.387], [-9.072, 0.24, 17.387], [-0.17, 1.498, 19.167], [-2.713, 1.498, 19.167], [-5.256, 1.498, 19.167], [-7.8, 1.498, 19.167], [-0.17, 4.016, 19.167], [-2.713, 4.016, 19.167], [-5.256, 4.016, 19.167], [-7.8, 4.016, 19.167]]}, "work_of_adhesion_is_capped": "The calculated work to part is larger than the metal's own work of cohesion, so the work of adhesion is the latter. The work to part is the interface's, and a margin of under about 0.1 J/m² doesn't settle which would break first.", "run_times": ["search of a film's placings with PET-MAD (74 atoms): 62 s on 16 vCPUs (AMD EPYC).", "r²SCAN+rVV10 relaxation of a slab, 5 runs (32 to 74 atoms): 38 to 139 s each on 16 vCPUs (AMD EPYC)."]}